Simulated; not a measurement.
{"step": "WCl5* + SiH3* → WCl4* + SiH3Cl*", "face": "W(110)", "about": "Part of a network of reactions for the thermal atomic layer deposition of W on itself. The slab was cut from the crystal at rev-vdW-DF2's lattice (a = 3.172 Å), and is 6.7 Å thick, with its lowest 50% of atoms held. In rev-vdW-DF2's tests of this slab with Cl, CO and an adatom, a finer k-mesh than the energies' moved an energy of adsorption by up to 0.04 eV (2.1%), a wider cell (where the site was the same) by 0.010 eV (0.5%), and more held layers by 0.02 eV (0.8%), where the percentages are of those energies' mean size.", "method": "Plane-wave PAW DFT in our DFT code. rev-vdW-DF2 made the structures and vibrations, from starts that learned potentials proposed, and r²SCAN+rVV10, optB88-vdW and RPBE are single points on those structures. optB88-vdW is close kin to rev-vdW-DF2, so their agreement shows little, and RPBE has no dispersion, so it binds large fragments too weakly. A star marks what is adsorbed. Each fragment is alone in its cell on a clean face, where a film that grows is crowded and rough. Energies are electronic, with no zero-point energy unless they say so. The slab is W64, with its lowest 32 atoms held, in a cell of 1.14 nm² by 25 Å, with a dipole correction. Its k-mesh is 3×3 for structures and 3×3 for energies, which are extrapolated from a Gaussian smearing of 0.2 eV. Each energy had a search for lower electronic states. rev-vdW-DF2's also tested for a magnet, and the other methods have spin only where it found one. Reactants and products are each at their lowest found, and apart, from runs that aren't among those timed here. For a metal complex that any cycle doses, a whole silane, H2, O2, O3 and N2O, that is only among the forms in which it lands from the gas.", "search": "The learned potential PET-MAD began 36 scans and 80 guesses with the bonds half made, and refined the lowest.", "known_errors": ["Against 9 binding energies of H, O and small molecules on Ru, Rh and Ir, derived from measurements, the mean absolute error was 0.33 eV (29% of the mean size) in rev-vdW-DF2, 0.49 (43%) in r²SCAN+rVV10, 0.33 (29%) in optB88-vdW and 0.29 (25%) in RPBE. In rev-vdW-DF2, all of them were too strong. RPBE's error is mostly that of NH₃ and two alkanes, which it binds too weakly or not at all. In rev-vdW-DF2, 7 differences between them of over 0.2 eV (0.61 on average) were 25% off, and 100% had the right sign. So rev-vdW-DF2 missed our pass mark (0.2 eV and 25%, with differences under 50% off and 85% right in sign). Trends between faces are barely tested. No measured case had a halogen, a precursor or a large ligand, or was on Mo or a compound.", "In all 26 whole reactions that were checked against tabulated enthalpies (of metal halides, carbonyls and RuO₄), all four methods put the way from the gaseous precursor to the film too far uphill, by a mean 1.6 to 1.9 eV a molecule (47% to 57% of the mean size). Their spread doesn't show this error, and how it's shared among the steps is unknown.", "A random 162 steps were searched again on PET-MAD alone, about three times as hard and from another seed. In rev-vdW-DF2 its top was over 0.1 eV lower (about 14% of a typical barrier) in 24, and that much higher in 11. Only 10 of the lower ones were converged saddles that lead to the products, and those were at most 0.5 eV lower.", "As a test of the program alone, VASP made r²SCAN+rVV10 single points on the same structures for 1099 steps of smaller fragments without spin. Its barriers differed from our DFT code's by a mean 0.004 eV (0.6% of their mean size), and by at most 0.03."], "outcome": "Its barrier is unknown, which doesn't show that the step is slow. The search with the potential found no path from these reactants to these products.", "reaction_energy_eV": {"rev-vdW-DF2": -0.05, "r²SCAN+rVV10": -0.1, "optB88-vdW": -0.02, "RPBE": -0.19, "range": "0.17 eV, of values near zero (0.08 eV without RPBE)", "signs": "too near zero to tell"}, "run_times": ["a search for a fragment's poses with the learned potential PET-MAD (70 atoms): 899 s on 16 vCPUs (AMD EPYC).", "a search for a step's saddles with the learned potential PET-MAD (74 atoms): 1,222 s on 16 vCPUs (AMD EPYC)."]}